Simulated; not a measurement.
{"formula": "Rb3Sb2Br9", "space_group": "P-3m1", "property": "the band gap as a Kohn–Sham gap plus an explicit derivative discontinuity", "method": {"name": "the GLLB-SC potential, starting from the crystal as relaxed in r²SCAN+rVV10", "program": "GPAW 26.7.0", "run_in": "GLLB-SC", "in_general": "Kuisma and colleagues' potential (2010) models exact exchange, and jumps when an electron is added. It runs self-consistently on the ground state's structure, in any antiferromagnetic order, without spin–orbit coupling. Against measured gaps (Tran and Blaha's list, 2017), at measured cells, ours err by 0.35 eV without bias for 29 common s–p semiconductors. They average 0.8 eV too high for 19 wide-gap insulators, and 0.9 too low for four copper(I) compounds. GPAW gives the levels and the discontinuity, and our own scripts find the band edges. Any check in JDFTx uses pseudopotentials from an atomic solver of our own, since it can't read GPAW's files."}, "structure": {"cell": {"a": 7.736, "c": 9.597}, "sites": [["Rb", "1a", 0, 0, 0], ["Rb", "2d", "1/3", "2/3", 0.3329], ["Sb", "2d", "1/3", "2/3", 0.8072], ["Br", "3e", 0.5, 0, 0], ["Br", "6i", 0.1658, 0.8342, 0.6582]], "relaxed_in": "r²SCAN+rVV10", "starting_structure": "a calculated one from the Materials Project"}, "values": {"band_gap_in_GLLB-SC_in_eV": 2.85, "excess_of_the_least_direct_gap_over_the_band_gap_in_GLLB-SC_in_eV": 0}, "notes_on_the_results": {"notes": ["Band gap in GLLB-SC, by GPAW, on the structure that r²SCAN+rVV10 gave: 2.85 eV, direct, at Γ.", "The Kohn–Sham levels lie 2.05 eV apart, and the derivative discontinuity raises the empty ones by 0.80 eV.", "Band gap in r²SCAN+rVV10 itself, by our DFT code in the ground state: 1.97 eV, direct, at Γ."]}, "run_times": {"this_calculation": ["GPAW, GLLB-SC ground state and band-edge search (14 atoms, 18 k-points): 6.8 min on 16 vCPUs (AMD EPYC)."]}}